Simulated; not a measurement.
{"formula": "Li2CdSnS4", "space_group": "Pmn2_1", "property": "point defect", "of": {"defect": "N on S's site", "site": ["S", "2a", 0, 0.6847, 0.63]}, "method": {"name": "r²SCAN supercell at one k-point, searched from several starting structures in PBEsol, corrected for its size, and set against HSE06's band edges", "program": "VASP 6.6.1, with our DFT code for the band edges and the permittivity, and pydefect 0.10.1 for the correction", "known_error": "Twenty-four acceptors' levels were 0.26 eV from measured ones on average, and mostly too deep; formation energies were 0.5 eV off for Schottky and Frenkel pairs, nearly all in halides, and a like calculation of neutral oxygen vacancies was 0.8 eV off."}, "notes": ["N₂ is taken as no richer than at 1000 K and 1 bar, and all else is at 0 K.", "The remaining notes are on the crystal's structure and ground state.", "The gap in r²SCAN is typically 20 to 30% too narrow, by our tests."], "caution": "Some of these results are doubtful; see the notes after them.", "structure": {"cell": {"a": 8, "b": 6.988, "c": 6.536}, "sites": [["Li", "4b", 0.2482, 0.1684, 0], ["Cd", "2a", 0, 0.3419, 0.5], ["Sn", "2a", 0, 0.6698, 0.9977], ["S", "2a", 0, 0.3424, 0.1089], ["S", "2a", 0, 0.6847, 0.63], ["S", "4b", 0.2408, 0.8375, 0.1257]], "relaxed_in": "r²SCAN", "starting_structure": "a measured one from the Crystallography Open Database"}, "values": {"host_band_gap_eV": 3.07, "stable_charges": null, "transition_levels": [{"charges": "+3/+2", "above_valence_band_eV": 0.17, "below_conduction_band_eV": 2.9}, {"charges": "+2/+1", "above_valence_band_eV": null, "below_conduction_band_eV": null}, {"charges": "+1/0", "above_valence_band_eV": null, "below_conduction_band_eV": null}, {"charges": "0/-1", "above_valence_band_eV": 1.4, "below_conduction_band_eV": 1.66}], "formation_energy_with_fermi_level_at_valence_band_top_eV": {"+3": 2.41, "+2": 2.58, "+1": null, "0": 3.45, "-1": 4.85}, "formation_energy_with_fermi_level_in_mid_gap_eV": 3.32, "growth_for_these_energies": {"favours_the_defect": "most", "chemical_potentials_from_elements_at_0_K_eV": {"N": -1.03, "S": -0.98}, "in_equilibrium_with": ["N₂ gas at 1000 K and 1 bar", "elemental Sn", "solid CdS from the Materials Project", "solid Li₂S from the Materials Project"]}, "unpaired_electrons": {"+3": 0, "+2": 1, "+1": 0, "0": 1, "-1": 0}, "capture_of_a_carrier": {"charge_before": 0, "captures": "electron", "zero_phonon_line_eV": 1.66, "relaxation_energy_eV": 0.72, "mean_phonon_energy_meV": 37, "huang_rhys_factor": 19.7, "classical_barrier_to_nonradiative_capture_eV": 0.31, "emission_peak_if_radiative_eV": 0.94, "emission_width_at_300_K_eV": 0.49}}, "ground_state": {"method": "r²SCAN", "program": "our DFT code", "energy_above_hull_meV_per_atom": 0, "magnetic_order": "none"}, "notes_on_the_results": {"notes": ["Charges from +3 to −1 were calculated, in a supercell of 48 atoms whose images lie 9.6 Å apart. There, at one mean-value k-point, away from Γ, VASP relaxed 22 defect structures with PBEsol, and then, with r²SCAN, the best at each charge that the defect held. A relaxation stops, often at its first step in the second functional, once it is predicted to gain under 4 meV more in the first or 8 meV in the second, and that gain is counted. One that runs out of steps may have up to 50 meV left. The size correction (after Kumagai and Oba) uses a static permittivity of 6.5 to 8.2 by axis. Of three sites it is on the one that is lowest at a charge of −1, by 0.00 and 0.07 eV in PBEsol. Its other charges were started only there, and on another site its levels may differ.", "Aligned by the mean electrostatic potential, HSE06's valence-band top lies 0.41 eV below r²SCAN's, and its conduction-band bottom 0.18 eV above r²SCAN's, whose gap is 2.48 eV with the supercell's settings. These values leave out spin–orbit coupling, which narrows the ground state's gap by 0.02 eV. Unless it is said below, a deep level stays put while those edges move, so its depth changes by that edge's shift.", "At a charge of −1, it has 2 Li at 1.99 Å, 1 Sn at 1.99 Å and 1 Cd at 2.18 Å, where S had 1 Sn at 2.41 Å, 2 Li at 2.42 Å and 1 Cd at 2.54 Å. At a charge of 0, with one unpaired electron and 83% of the atoms' spin on one N, it has 1 Sn at 2.09 Å, 2 Li at 2.15 to 2.19 Å and 1 Cd at 2.25 Å, where S had 1 Sn at 2.41 Å, 2 Li at 2.42 Å and 1 Cd at 2.54 Å. At a charge of +2, with one unpaired electron and 88% of the atoms' spin on one N and one S, it has 1 S at 1.65 Å, 2 Li at 2.10 Å and 1 Sn at 2.18 Å, where S had 1 Sn at 2.41 Å, 2 Li at 2.42 Å and 1 Cd at 2.54 Å (of which 1 Cd is now 4.42 Å away), and lies 1.1 Å off the site, and one S atom has moved 1.5 Å towards the defect's site. At a charge of +3, it has 1 S at 1.61 Å, 2 Li at 2.05 to 2.14 Å and 1 Sn at 2.16 Å, where S had 1 Sn at 2.41 Å, 2 Li at 2.42 Å and 1 Cd at 2.54 Å (of which 1 Cd is now 4.18 Å away), and lies 0.7 Å off the site, and one S atom has moved 2.3 Å towards the defect's site, and two S have formed a bond of 2.34 Å.", "At a charge of +1 it or the atoms near it can rearrange, but the best such structure that was found misses being stable by 0.49 eV where it comes nearest: it has 1 S at 1.65 Å, 2 Li at 2.05 to 2.26 Å and 1 Sn at 2.22 Å, where S had 1 Sn at 2.41 Å, 2 Li at 2.42 Å and 1 Cd at 2.54 Å (of which 1 Cd is now 4.76 Å away), and lies 1.4 Å off the site, and one S atom has moved 1.2 Å towards the defect's site.", "At a charge of 0 the defect can capture an electron from the conduction-band bottom, which frees 1.66 eV. The atoms then move, by 3.3 amu^½ Å in mass-weighted distance, and give 0.72 eV to phonons, so the emission peaks at 0.94 eV. Of that relaxation, 0.17 eV is the correction for the cell's size, mostly for the ions' polarisation beyond it. The motion and its forces are only those within the cell. By the forces that set off that motion, the phonons' mean energy is 37 meV, and so the Huang–Rhys factor is 20. That makes the band 0.38 eV wide at half its height in the cold, and 0.49 eV at 300 K. The two states' parabolas cross 0.31 eV up, which is the classical barrier to capture without light. Any error in HSE06's gap passes into these energies. Stiff modes rule the phonons' mean energy, so the Huang–Rhys factor is a lower bound. In our tests in GaN, this method's emission peaks were 0.15 to 0.9 eV too low.", "That near the valence-band top, and at so high a charge, (+3/+2) may not lie in the gap at all, given the error of the correction for the cell's size.", "The closed shell at a charge of +1 came out unstable beside a stable open one, from whose structure it wasn't started. So a lower form or spin of it may have been missed, and its energy and levels aren't settled.", "These numbers aren't settled, and are only for information. The charges that came out stable are +3, +2, 0 and −1. With the Fermi level at the valence-band top, the formation energy came out at 3.50 eV at a charge of +1. Counted from the valence-band top, the runs put the level (+2/0) at 0.43 eV.", "The level (+3/+2) lies inside r²SCAN's own valence band, and would leave the gap if it moved with that edge to HSE06's. Only the nearest neighbours are listed, so longer bonds may be left out. HSE06 often makes so wide a gap too narrow, by a few tenths of an eV or, in the widest, by over 2 eV, so levels may lie further from one edge or both than is given, and one just inside the true gap may be missed. The edges' error also passes into the formation energies of charged states, and of those with a shallow or localised carrier."]}, "run_times": {"this_property": ["Our DFT code, r²SCAN single point (16 atoms, 36 k-points): 12 s on 4 vCPUs (Intel Xeon 6975P-C).", "Our DFT code, HSE06 single point (16 atoms, 36 k-points): 82 s on 16 vCPUs (AMD EPYC).", "Our DFT code, r²SCAN single point with band energies (16 atoms, 54 k-points, bands at 4 k-points): 20 s on 4 vCPUs (AMD EPYC).", "Our DFT code, r²SCAN DFPT Γ-point phonons, permittivity and Born charges with their ground state (16 atoms, 48 k-points, further k-points of its own for the field's response): 93 s on 16 vCPUs (Intel Xeon).", "pydefect, finite-size charge corrections, 25 runs: 2 to 3 s each on 4 vCPUs, summing to 59 s.", "Its runs, timed or not, include those on the perfect crystal, and any on an element, but not those behind its hull of competing phases."]}}